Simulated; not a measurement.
{"formula": "Hg6Si2O7", "space_group": "C2/m", "property": "point defect", "of": {"defect": "Cl on O's site", "site": ["O", "8j", 0.1937, 0.1766, 0.262]}, "method": {"name": "HSE06 supercell at one k-point, with the atoms held where r²SCAN left them after a search in PBEsol, and corrected for its size", "program": "VASP 6.6.1, with our DFT code for the band gap and the permittivities, and pydefect 0.10.1 for the correction"}, "notes": ["VASP then ran HSE06 on three of the defect's structures and on the perfect cell, with the atoms held. Those are the states that were stable in r²SCAN or might become so, and the hybrid hasn't tested any other charge. The valence-band top is the perfect cell's highest level, moved by r²SCAN's step from its k-point to the true top, and the gap of 2.4 eV is HSE06's by our DFT code. These values leave out spin–orbit coupling, which hardly changes the ground state's gap.", "Only the nearest neighbours are listed, so longer bonds may be left out.", "The remaining notes are on the crystal's structure and ground state.", "The gap in r²SCAN is typically 20 to 30% too narrow, by our tests."], "structure": {"cell": {"a": 11.818, "b": 7.634, "c": 6.1, "beta": 111.57}, "sites": [["Hg", "4i", 0.3853, 0, 0.9528], ["Hg", "8j", 0.116, 0.26, 0.5831], ["Si", "4i", 0.1474, 0, 0.1031], ["O", "2a", 0, 0, 0], ["O", "4i", 0.1944, 0, 0.8805], ["O", "8j", 0.1937, 0.1766, 0.262]], "relaxed_in": "r²SCAN", "starting_structure": "a measured one from the Crystallography Open Database"}, "values": {"host_band_gap_eV": 2.36, "stable_charges": [1, -1], "transition_levels": [{"charges": "+1/-1", "above_valence_band_eV": 1.91, "below_conduction_band_eV": 0.45}]}, "ground_state": {"method": "r²SCAN", "program": "our DFT code", "energy_above_hull_meV_per_atom": 0, "magnetic_order": "none"}, "notes_on_the_results": {"notes": ["Charges from +1 to −1 were calculated, in a supercell of 60 atoms whose images lie 9.8 Å apart. There, at one mean-value k-point, away from Γ, VASP relaxed 13 defect structures with PBEsol, and then, with r²SCAN, the best at each charge that the defect held. A relaxation stops, often at its first step in the second functional, once it is predicted to gain under 4 meV more in the first or 8 meV in the second, and that gain is counted. One that runs out of steps may have up to 50 meV left. The size correction (after Kumagai and Oba) uses a static permittivity of 10.2 to 12.5 by axis. Of three sites it is on the one that is lowest at a charge of +1, by 0.03 and 1.93 eV in PBEsol. Its other charges were started only there, and on another site its levels may differ.", "As the Fermi level rises through the gap, the defect's charge goes from +1 to −1. (+1/−1) lies 1.91 eV above the valence-band top and 0.45 eV below the conduction-band bottom. It takes more than one electron at once (negative U), and there the charge 0 lies 0.17 eV higher.", "Counting from the valence-band top, the study from r²SCAN's energies, in the same gap, has (+1/−1) at 1.79 eV.", "At a charge of +1, it has 1 Si at 2.11 Å, where O had 1 Si at 1.63 Å. At a charge of −1, it has 1 Si at 2.09 Å, where O had 1 Si at 1.63 Å, and lies 0.6 Å off the site, and one Hg atom has moved 1.7 Å away from the defect's site."], "on_the_method": {"known_error": "Twenty donors' levels were 0.13 eV from measured ones on average, but the eight deeper than 0.1 eV were 0.3 off and the worst 1.2."}}, "run_times": {"this_property": ["Our DFT code, r²SCAN single point, 2 runs (15 atoms): 9 s (36 k-points) and 12 s (150 k-points) on 4 vCPUs.", "Our DFT code, HSE06 single point with band energies (15 atoms, 36 k-points, bands at 4 k-points): 2.0 min on 16 vCPUs (Intel Xeon).", "Our DFT code, r²SCAN single point with band energies (15 atoms, 75 k-points, bands at 4 k-points): 19 s on 4 vCPUs (Intel Xeon).", "Our DFT code, r²SCAN DFPT Γ-point phonons, permittivity and Born charges with their ground state (15 atoms, 60 k-points, further k-points of its own for the field's response): 45 s on 16 vCPUs (AMD EPYC).", "pydefect, finite-size charge corrections, 14 runs: 2 to 4 s each on 4 vCPUs, summing to 36 s.", "Its runs, timed or not, include those on the perfect crystal, and the semilocal search for the defect's structures."]}}